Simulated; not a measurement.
{"formula": "Bi2O3", "space_group": "Pccn", "property": "phonon spectrum", "method": {"name": "harmonic phonons by finite displacements in r²SCAN", "program": "The DFT code for the forces and phonopy 4.13 for the interpolation, with our own scripts for the force constants and sums", "known_error": "In our tests of r²SCAN on insulators without moments, the highest optical frequency at Γ, without any longitudinal shift, was typically 1.3% from the measured one (91 crystals) and the entropy at 298 K 1.2% (62), with nine in ten within about 6 and 4%, but one soft polar mode was 30% too low."}, "notes": ["The force constants are from frozen waves at 12 distinct wavevectors, on a superlattice that is at least 11 Å across.", "The LO–TO splitting is from Born charges and ε∞ found by perturbation theory with r²SCAN.", "The sums over the modes are given whether or not the crystal survives to each temperature, and leave out anharmonicity and thermal expansion.", "An instability between the calculated wavevectors could be missed, as could a weak one to a uniform strain.", "The Debye temperature is that of a Debye spectrum with the same mean frequency, and can lie far from the usual one, which rests on the sound waves.", "The dispersion's lines are in the reciprocal axes of the conventional cell, and run from Γ up to the wave that doubles the primitive cell. A point with * is interpolated, which is least sure for the lowest branches, and can make a real mode imaginary. At ζ = 0 the longitudinal modes have their shift for that direction.", "Wavevectors q are in the reciprocal axes of the conventional cell.", "The vibrations are calculated without spin–orbit coupling, which can shift them with such heavy atoms."], "values": {"has_imaginary_modes": false, "highest_frequency_cm-1": 618, "optical_frequencies_at_gamma_cm-1": [32, 38, 45, 46, 56, 68, 69, 84, 86, 93, 94, 94, 98, 102, 102, 102, 126, 146, 148, 150, 154, 160, 160, 160, 182, 195, 223, 224, 230, 239, 248, 267, 270, 280, 304, 326, 370, 404, 427, 433, 450, 453, 454, 465, 466, 482, 510, 517, 535, 540, 542, 560, 562, 600, 601, 603, 611], "frequencies_at_zone_boundary_cm-1": {"q = (1/2, 1/2, 0)": [22, 22, 41, 41, 49, 49, 56, 56, 69, 69, 85, 85, 88, 88, 99, 99, 119, 119, 126, 126, 130, 130, 148, 148, 150, 150, 185, 185, 203, 203, 227, 227, 245, 245, 271, 271, 295, 295, 347, 347, 428, 428, 433, 433, 455, 455, 474, 474, 475, 475, 517, 517, 530, 530, 587, 587, 606, 606, 618, 618], "q = (0, 1/2, 0)": [23, 23, 26, 26, 46, 46, 50, 50, 68, 68, 72, 72, 91, 91, 99, 99, 117, 117, 131, 131, 146, 146, 151, 151, 167, 167, 175, 175, 207, 207, 234, 234, 247, 247, 263, 263, 293, 293, 396, 396, 430, 430, 440, 440, 453, 453, 471, 471, 515, 515, 541, 541, 551, 551, 557, 557, 605, 605, 606, 606], "q = (1/2, 1/2, 1/2)": [25, 25, 38, 38, 49, 49, 50, 50, 73, 73, 80, 80, 93, 93, 118, 118, 120, 120, 123, 123, 134, 134, 141, 141, 151, 151, 176, 176, 221, 221, 228, 228, 233, 233, 262, 262, 362, 362, 380, 380, 402, 402, 424, 424, 448, 448, 465, 465, 481, 481, 519, 519, 549, 549, 597, 597, 605, 605, 610, 610], "q = (0, 0, 1/2)": [30, 30, 44, 44, 51, 51, 65, 65, 69, 69, 75, 75, 92, 92, 116, 116, 123, 123, 124, 124, 129, 129, 144, 144, 151, 151, 181, 181, 209, 209, 223, 223, 235, 235, 269, 269, 358, 358, 366, 366, 421, 421, 425, 425, 462, 462, 476, 476, 477, 477, 547, 547, 550, 550, 575, 575, 601, 601, 612, 612], "q = (1/2, 0, 1/2)": [35, 35, 35, 35, 48, 48, 48, 48, 72, 72, 72, 72, 107, 107, 107, 107, 124, 124, 124, 124, 136, 136, 136, 136, 164, 164, 164, 164, 222, 222, 222, 222, 255, 255, 255, 255, 373, 373, 373, 373, 413, 413, 413, 413, 455, 455, 455, 455, 492, 492, 492, 492, 578, 578, 578, 578, 609, 609, 609, 609], "q = (1/2, 0, 0)": [36, 36, 40, 40, 47, 47, 58, 58, 69, 69, 78, 78, 95, 95, 111, 111, 114, 114, 119, 119, 129, 129, 148, 148, 156, 156, 185, 185, 203, 203, 226, 226, 251, 251, 264, 264, 299, 299, 372, 372, 412, 412, 430, 430, 450, 450, 469, 469, 481, 481, 512, 512, 537, 537, 587, 587, 606, 606, 618, 618], "q = (0, 1/2, 1/2)": [42, 42, 42, 42, 51, 51, 51, 51, 73, 73, 73, 73, 105, 105, 105, 105, 122, 122, 122, 122, 139, 139, 139, 139, 162, 162, 162, 162, 222, 222, 222, 222, 253, 253, 253, 253, 371, 371, 371, 371, 420, 420, 420, 420, 453, 453, 453, 453, 514, 514, 514, 514, 573, 573, 573, 573, 605, 605, 605, 605]}, "dispersion_cm-1": {"(ζ, 0, 0)": {"ζ = 0": [0, 0, 0, 32, 38, 46, 56, 62, 68, 69, 84, 86, 93, 94, 95, 98, 101, 102, 102, 126, 146, 148, 150, 154, 160, 160, 163, 182, 195, 223, 224, 230, 239, 248, 267, 271, 280, 304, 326, 399, 404, 427, 433, 450, 453, 454, 465, 466, 482, 517, 535, 540, 542, 552, 560, 600, 601, 603, 605, 611], "ζ = 1/4": [21, 25, 30, 43, 45, 45, 51, 63, 66, 67, 82, 86, 93, 97, 100, 101, 106, 108, 112, 123, 137, 141, 147, 151, 157, 159, 173, 190, 193, 217, 220, 234, 242, 251, 265, 267, 288, 304, 340, 402, 411, 412, 423, 450, 452, 454, 462, 467, 481, 496, 511, 530, 535, 547, 580, 591, 596, 611, 614, 615], "ζ = 1/2": [36, 36, 40, 40, 47, 47, 58, 58, 69, 69, 78, 78, 95, 95, 111, 111, 114, 114, 119, 119, 129, 129, 148, 148, 156, 156, 185, 185, 203, 203, 226, 226, 251, 251, 264, 264, 299, 299, 372, 372, 412, 412, 430, 430, 450, 450, 469, 469, 481, 481, 512, 512, 537, 537, 587, 587, 606, 606, 618, 618]}, "(0, ζ, 0)": {"ζ = 0": [0, 0, 0, 32, 45, 45, 46, 56, 68, 69, 84, 86, 93, 94, 98, 101, 102, 102, 126, 138, 146, 148, 150, 154, 160, 160, 182, 190, 195, 223, 224, 230, 239, 248, 267, 270, 280, 304, 370, 404, 427, 433, 448, 450, 453, 454, 466, 482, 510, 517, 535, 540, 542, 553, 560, 562, 601, 603, 606, 611], "ζ = 1/4*": [13, 13, 26, 30, 38, 45, 46, 61, 65, 70, 78, 80, 86, 96, 98, 101, 106, 118, 124, 137, 146, 149, 149, 153, 162, 164, 175, 188, 197, 216, 230, 237, 237, 249, 265, 267, 284, 301, 378, 411, 416, 435, 445, 452, 453, 454, 461, 479, 512, 518, 540, 541, 542, 554, 559, 559, 603, 604, 606, 610], "ζ = 1/2": [23, 23, 26, 26, 46, 46, 50, 50, 68, 68, 72, 72, 91, 91, 99, 99, 117, 117, 131, 131, 146, 146, 151, 151, 167, 167, 175, 175, 207, 207, 234, 234, 247, 247, 263, 263, 293, 293, 396, 396, 430, 430, 440, 440, 453, 453, 471, 471, 515, 515, 541, 541, 551, 551, 557, 557, 605, 605, 606, 606]}, "(0, 0, ζ)": {"ζ = 0": [0, 0, 0, 32, 38, 45, 46, 56, 68, 69, 84, 86, 93, 94, 94, 98, 102, 102, 103, 126, 148, 150, 154, 158, 160, 160, 160, 182, 195, 223, 230, 230, 239, 248, 267, 270, 280, 326, 370, 370, 404, 427, 433, 450, 453, 465, 466, 482, 510, 517, 535, 537, 540, 542, 562, 593, 600, 601, 603, 611], "ζ = 1/4*": [14, 22, 40, 43, 45, 45, 47, 65, 67, 70, 75, 86, 91, 95, 103, 107, 110, 112, 113, 126, 134, 141, 143, 150, 151, 164, 169, 190, 193, 224, 225, 230, 243, 243, 261, 269, 316, 339, 367, 387, 395, 424, 428, 446, 454, 466, 467, 475, 494, 502, 533, 540, 545, 555, 567, 593, 600, 601, 601, 614], "ζ = 1/2": [30, 30, 44, 44, 51, 51, 65, 65, 69, 69, 75, 75, 92, 92, 116, 116, 123, 123, 124, 124, 129, 129, 144, 144, 151, 151, 181, 181, 209, 209, 223, 223, 235, 235, 269, 269, 358, 358, 366, 366, 421, 421, 425, 425, 462, 462, 476, 476, 477, 477, 547, 547, 550, 550, 575, 575, 601, 601, 612, 612]}}, "density_of_states": {"bin_width_cm-1": 40, "percent_of_modes": [5, 14, 10, 13, 4, 7, 6, 1, 2, 3, 6, 8, 4, 4, 5, 6]}, "mean_frequency_cm-1": 272, "mean_frequency_by_element_cm-1": {"Bi": 109, "O": 380}, "debye_temperature_of_the_mean_frequency_K": 521, "widest_gap_cm-1": 8, "branch_groups": [{"branches": 36, "range_cm-1": [0, 272], "kinetic_energy_percent": {"Bi": 64, "O": 36}}, {"branches": 24, "range_cm-1": [280, 618], "kinetic_energy_percent": {"O": 96}}], "zero_point_energy_meV_per_atom": 50.5, "vibrational_free_energy_meV_per_atom": {"50 K": 50, "100 K": 46, "200 K": 29, "298 K": 3, "600 K": -114, "1000 K": -327}, "vibrational_entropy_J_per_K_mol_atoms": {"50 K": 4.7, "100 K": 11.0, "200 K": 21.1, "298 K": 28.9, "600 K": 44.6, "1000 K": 56.9}, "isochoric_heat_capacity_J_per_K_mol_atoms": {"50 K": 6.6, "100 K": 11.7, "200 K": 17.7, "298 K": 20.8, "600 K": 23.7, "1000 K": 24.5}, "isochoric_specific_heat_at_298_K_J_per_g_K": 0.223, "mean_on_site_force_constant_N_per_m": {"Bi": 244, "O": 161}, "rms_displacement_along_one_axis_at_298_K_Å": {"Bi": 0.104, "O": 0.121}, "rms_displacement_along_one_axis_at_0_K_Å": {"Bi": 0.034, "O": 0.063}, "rms_displacement_by_axis_at_298_K_Å": {"Bi": {"a": 0.115, "b": 0.101, "c": 0.097}, "O": {"a": 0.152, "b": 0.102, "c": 0.103}}}, "measured": ["Measured on Bi2O3 (α, P21/c): Debye temperature 316 K.", "Measured on Bi2O3 (P21/c): heat capacity 114 J/(mol K) (298.15 K, evaluated compilation).", "Measured on Bi2O3 (monoclinic, P21/c): heat capacity 113.5 J/(mol K) (298 K).", "Measured on Bi2O3 (P21/c): heat capacity 22.7 J/(K·mol of atoms) (298.15 K, evaluated compilation).", "Measured on Bi2O3 (monoclinic, P21/c): standard entropy 151 J/(mol K).", "Measured on Bi2O3 (P21/c): standard entropy 151.2 J/(mol K) (298 K).", "Measured on Bi2O3 (P21/c): standard entropy 151.5 J/(mol K) (298.15 K)."], "structure": {"cell": {"a": 5.118, "b": 12.689, "c": 5.602}, "sites": [["Bi", "8e", 0.0418, 0.1261, 0.1823], ["O", "4c", 0.25, 0.25, 0.4902], ["O", "8e", 0.1256, 0.0575, 0.8343]], "relaxed_in": "r²SCAN", "starting_structure": "a measured one from the Crystallography Open Database"}, "ground_state": {"method": "r²SCAN", "program": "dft", "energy_above_hull_meV_per_atom": 0, "magnetic_order": "none"}, "notes_on_the_results": {"notes": ["The optical frequencies at Γ are without the shift of the longitudinal modes, which takes none above the highest.", "The zone's boundary is listed only where a wave doubles the cell. The softest mode there has 91% of its kinetic energy on Bi. O moves furthest.", "The remaining notes are on the crystal's structure and ground state.", "Without spin–orbit coupling, a wide gap in r²SCAN of an oxide of Bi is typically within about 10% of the measured edge of absorption."]}, "run_times": {"this_property": ["r²SCAN single point (20 atoms, 64 k-points): 29 s on 4 vCPUs (AMD EPYC).", "r²SCAN single point, 72 runs: from 9 s (20 atoms, 64 k-points) to 67 s (40 atoms, 32 k-points) on 16 vCPUs (AMD EPYC), summing to 43 min.", "r²SCAN single point, 32 runs (80 atoms, 16 k-points): 58 s to 1.9 min each on 16 vCPUs (AMD EPYC), summing to 50 min.", "r²SCAN DFPT permittivity and Born charges with their ground state (20 atoms, 48 k-points, further k-points of its own for the field's response): 35 s on 16 vCPUs (AMD EPYC).", "phonopy, phonon spectrum and thermal properties from given force constants (20 atoms): 4 s on 4 vCPUs (Intel Xeon).", "phonopy, phonon density of states from given force constants (20 atoms): 2 s on 4 vCPUs (Intel Xeon).", "phonopy, phonon dispersion from given force constants (20 atoms): 2 s on 4 vCPUs (Intel Xeon).", "Together these used 25 vCPU-hours."]}}